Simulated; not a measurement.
{"formula": "Ba3P2O", "space_group": "Pbam", "property": "electric field gradients and quadrupole couplings", "method": {"name": "r²SCAN+rVV10", "program": "dft", "known_error": "In our tests on 74 crystals, 83 quadrupole couplings of various elements lay typically 10% from the measured ones, and within 25% four times in five, though small ones can be far off."}, "notes": ["The gradients are for atoms at rest. Vzz is the tensor's principal value of largest size. A coupling is the size of eQVzz/h, for the isotope's tabulated quadrupole moment Q (Stone, IAEA, INDC(NDS)-0833, 2021). A site's number counts its element's sites in the structure's order."], "caution": "The crystal's structure or ground state is in some doubt; see the notes after the results.", "structure": {"cell": {"a": 11.266, "b": 11.322, "c": 5}, "sites": [["Ba", "4g", 0.016, 0.1792, 0], ["Ba", "4g", 0.179, 0.505, 0], ["Ba", "4h", 0.2308, 0.756, 0.5], ["P", "4h", 0.0157, 0.4023, 0.5], ["P", "4h", 0.0985, 1.0133, 0.5], ["O", "4g", 0.2461, 0.2287, 0]], "relaxed_in": "r²SCAN+rVV10", "starting_structure": "a guess, made by putting other elements into another crystal's structure, and relaxing or resizing it with learned potentials"}, "values": {"sites": {"Ba1": {"Vzz_1e21_V_per_m2": -8.06, "asymmetry": 0.09, "isotope": "137Ba", "quadrupole_coupling_size_MHz": 46.0, "highest_NQR_line_MHz": 23.0}, "Ba2": {"Vzz_1e21_V_per_m2": -10.4, "asymmetry": 0.25, "isotope": "137Ba", "quadrupole_coupling_size_MHz": 59.5, "highest_NQR_line_MHz": 30.1}, "Ba3": {"Vzz_1e21_V_per_m2": -21.7, "asymmetry": 0.09, "isotope": "137Ba", "quadrupole_coupling_size_MHz": 124, "highest_NQR_line_MHz": 62.0}, "P1": {"Vzz_1e21_V_per_m2": 10.0, "asymmetry": 0.3}, "P2": {"Vzz_1e21_V_per_m2": 10.0, "asymmetry": 0.2}, "O": {"Vzz_1e21_V_per_m2": -4.36, "asymmetry": 0.03, "Vzz_axis": "along c (towards a neighbouring Ba)", "isotope": "17O", "quadrupole_coupling_size_MHz": 2.7, "highest_NQR_line_MHz": 0.81}}}, "ground_state": {"method": "r²SCAN+rVV10", "program": "dft", "energy_above_hull_meV_per_atom": 0, "magnetic_order": "none"}, "notes_on_the_results": {"notes": ["By Löwdin's projections, O's p orbital along the axis of Vzz holds 1.70 electrons, and the two across it 1.63 each on average. These counts move charge from anions to cations, so they compare only between sites with like neighbours, and to about 0.03 electron. In our tests an imbalance of under 0.2 electron followed the gradient poorly.", "The remaining notes are on the crystal's structure and ground state.", "At its size, the gap in r²SCAN+rVV10 is typically 20 to 40% too narrow, by our tests, and can be under half the real one."]}, "run_times": {"this_property": ["r²SCAN+rVV10 single point with electric field gradients (24 atoms, 72 k-points): 17 s on 16 vCPUs (AMD EPYC).", "r²SCAN+rVV10 single point (24 atoms, 72 k-points): 23 s on 16 vCPUs (AMD EPYC).", "Together these used 11 vCPU-minutes."]}}